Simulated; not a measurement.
{"formula": "Ti3VN4", "space_group": "Pm-3m", "property": "vacancy", "of": {"defect": "Ti vacancy", "charge": 0}, "method": {"name": "r²SCAN supercell, relaxed in a fixed cell", "program": "dft", "known_error": "In 25 pure metals the vacancy's energy was 0.3 eV from the measured one on average and up to 1.1 eV off; no alloy or metallic compound was checked, and of magnetic compounds only two oxides, whose O vacancies were 0.3 and 0.9 eV too high."}, "notes": ["It is in an antiferromagnetic supercell of 96 atoms that repeats every 10.3 Å.", "In the compound the chemical potential of Ti is at most its element's, and wherever it is lower, the vacancy costs less by as much.", "The remaining notes are on the crystal's structure and ground state.", "r²SCAN can give a metal moments that are too large, or that the real one lacks, and can choose the wrong order."], "values": {"formation_energy_with_its_atom_put_in_its_element_eV": 3.52, "the_same_with_no_atom_moved_eV": 4.46, "element_as": "ω-Ti (space group P6/mmm, lower in r²SCAN than its usual form)", "change_of_net_moment_muB": 0.0}, "structure": {"cell": {"a": 4.22}, "sites": [["Ti", "3c", 0, 0.5, 0.5], ["V", "1a", 0, 0, 0], ["N", "1b", 0.5, 0.5, 0.5], ["N", "3d", 0.5, 0, 0]], "relaxed_in": "r²SCAN", "starting_structure": "an ordered model of a disordered alloy, made by putting other elements into a structure from the Materials Project or the Crystallography Open Database and relaxing it with the learned potential PET-OMat"}, "ground_state": {"method": "r²SCAN", "program": "dft", "energy_above_hull_meV_per_atom": 1, "magnetic_order": "antiferromagnetic"}, "notes_on_the_results": {"notes": ["Relaxing moves the nearest atoms: 6 N by 0.07 Å outwards on average.", "A learned potential (PET-OMat) gave DFT its first guess, and found no other low minimum by pushing the atoms around this vacancy."]}, "run_times": {"this_property": ["The learned potential PET-OMat, relaxations of a supercell with a vacancy (95 atoms, 1 defect position): 38 s on 16 vCPUs (Intel Xeon).", "r²SCAN relaxation in a fixed cell, 2 runs (3×3×3 k-mesh, spin-polarised): 1.9 min (95 atoms, 6 steps) and 2.4 min (96 atoms, 5 steps) on 16 vCPUs (AMD EPYC).", "r²SCAN single point, 2 runs (spin-polarised): 35 s (16 atoms, 1,152 k-points) and 91 s (95 atoms, 3×3×3 k-mesh) on 16 vCPUs (AMD EPYC).", "r²SCAN single point (16 atoms, 162 k-points, spin-polarised): 24 s on 4 vCPUs (AMD EPYC).", "r²SCAN single point (95 atoms, 192 k-points, spin-polarised): 6.0 min on 32 vCPUs (AMD EPYC).", "Together these used 5.1 vCPU-hours.", "Its runs, timed or not, include those on the perfect crystal, but not any shared ones behind its element's energy."]}}